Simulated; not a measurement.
{"formula": "WOCl4", "space_group": "I4", "property": "relaxed structure and ground state", "method": {"name": "PBE+U (U = 6.2 eV on W)", "program": "dft", "in_general": "The crystal is relaxed with density functional theory in a plane-wave PAW code, using PBE+U, with spin. That is PBE, a GGA functional, with Dudarev's U of 2.4 eV on V, 2.8 eV on Cr, 3.9 eV on Mn, 3.5 eV on Fe, 3.32 eV on Co, 6.2 eV on Ni, 4.38 eV on Mo and 6.2 eV on W. DFT starts from a learned potential's guess (PET-MAD or PET-OMat) where that lies near the starting structure, and from the starting structure too where the guess goes far. A few collinear magnetic orders are tried wherever a moment survives, and the relaxation keeps the starting symmetry unless such an order, or an order of the orbitals, lowers it. All this is at 0 K, for perfectly ordered crystals, without zero-point energy, spin–orbit coupling or long-range dispersion forces. Each U acts on the metal's d orbitals, made orthogonal to its neighbours' orbitals. The values are those that Wang et al. use (2021, Sci. Rep. 11, 15496), but we refitted V's, Cr's and Fe's to measured enthalpies, since theirs act on other orbitals and are too strong on these. With a U the d electrons can settle in several states, so the DFT code searches for the lowest within the cell. Where its orbitals have less symmetry than the crystal, the atoms are free to follow.", "caveats": ["The reference energies of O₂, F₂, Cl₂ and each metal with a U, and most values of U, were fitted to measured formation enthalpies, which may have included this crystal's."]}, "caution": "Some of these results are doubtful; see the notes after them.", "structure": {"cell": {"a": 9.72, "c": 3.973}, "sites": [["W", "2a", 0, 0, 0], ["O", "2a", 0, 0, 0.4384], ["Cl", "8c", 0.0506, 0.7696, 0.9237]], "relaxed_in": "PBE+U (U = 6.2 eV on W)", "starting_structure": "a measured one from the Crystallography Open Database", "before_relaxation": {"space_group": "I4", "cell": {"a": 8.48, "c": 3.995}, "sites": [["W", "2a", 0, 0, 0], ["O", "2a", 0, 0, 0.455], ["Cl", "8c", 0.0669, 0.7416, 0.9211]]}}, "values": {"volume_Å3_per_atom": 31.28, "density_g_per_cm3": 3.02, "formation_energy_eV_per_atom": -1.254, "band_gap_eV": 2.17, "least_direct_gap_eV": 2.25, "magnetic_order": "none"}, "measured": ["Measured at an unlisted temperature: a = 8.480 Å and c = 3.995 Å (Hess and Hartung, Zeitschrift für anorganische und allgemeine Chemie 344, 157, 1966; COD 1537407). The relaxed volume is 30.7% larger. In the measured cell, the relaxed fractional coordinates put every atom within 0.28 Å of its measured place."], "notes_on_the_results": {"notes": ["Relaxed WOCl₄: space group I4, 6 atoms in the primitive cell, 31.28 Å³ per atom, 3.02 g/cm³", "Neighbours: W has 2 O at 1.74 and 2.23 Å and 4 Cl at 2.31 Å [WO₂Cl₄ octahedron, uneven bonds, angles 82 to 98°]. O has 2 W at 1.74 and 2.23 Å (180° apart). Cl has 1 W at 2.31 Å. The shortest W–W distance is 3.97 Å.", "The strongest bonds, judged by their lengths, form chains, and the shortest contact between those is Cl–Cl at 4.26 Å.", "Formation energy: −1.254 eV per atom, from W's fitted energy, O₂'s fitted energy and Cl₂'s fitted energy.", "Magnetism: no moments survive from a start with parallel spins.", "Occupations of the d shells' natural orbitals, out of 1 for each spin, with U = 6.2 eV on W: W, 0.48, 0.40, 0.37 × 2, 0.33 in both spins.", "Band gap (PBE+U): 2.17 eV, indirect, from the zone-boundary point k = (0.5, 0.5, 0.5) to Γ. The least direct gap is 2.25 eV, at Γ. Here k is in the reciprocal axes of the conventional cell."], "on_the_method": {"caveats": ["Its layers, chains or molecules are all but unbound in this functional, so its volume probably depends on where the relaxation stopped."]}}, "run_times": {"this_calculation": ["PBE+U single point (6 atoms, 81 k-points, spin-polarised): 10 s on 4 vCPUs (AMD EPYC).", "PBE+U relaxation, 3 runs (6 atoms): from 10 s (192 k-points, 3 steps) to 35 s (81 k-points, 24 steps) on 4 vCPUs (AMD EPYC), summing to 59 s.", "PBE+U single point with band energies, 2 runs (6 atoms, 192 k-points): 5 s (bands at 7 k-points) and 9 s (bands at 67 k-points) on 4 vCPUs (AMD EPYC).", "Together these used 5.5 vCPU-minutes."]}}